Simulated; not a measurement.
{"formula": "KGeH2", "space_group": "P1", "property": "relaxed structure and formation energy", "method": {"name": "r²SCAN", "program": "dft", "known_error": "On compounds other than oxides and halides in our tests, it missed measured formation enthalpies by 0.06 eV per atom and volumes by 1.6% on average. Its competing phases and elements may have used any of our builds. Put on one zero, their energies agreed within 0.13 meV per atom in nine of ten, but about one magnetic run in fifty ended in another state."}, "notes": ["A learned potential took the relaxation's first steps, and DFT finished it. No distortion of lower symmetry was looked for, except any that an order of spins or orbitals brings, so the crystal may be unstable against one.", "The hull is built from a list of measured and predicted phases of these elements, in the same method. Most of those were relaxed by a learned potential and then loosely by DFT, which in a few left the potential's cell as it was.", "The formation energy leaves out zero-point energy, which matters with so much hydrogen.", "A label such as K1 counts that element's sites, in the structure's order.", "The formation energy is relative to bcc K, diamond Ge and H₂ molecules.", "Our list of phases has no other structure of this formula, so none was compared.", "The gap in r²SCAN is typically 20 to 30% too narrow, by our tests."], "structure": {"cell": {"a": 4.814, "b": 5.217, "c": 6.727, "alpha": 99.18, "beta": 108.88, "gamma": 90.72}, "sites": [["K", "1a", 0, 0, 0], ["K", "1a", 0.246, 0.456, 0.5258], ["Ge", "1a", 0.5541, 0.5775, 0.0884], ["Ge", "1a", 0.7266, 0.9152, 0.434], ["H", "1a", 0.3992, 0.9508, 0.4392], ["H", "1a", 0.5045, 0.3253, 0.1815], ["H", "1a", 0.7791, 0.7125, 0.599], ["H", "1a", 0.8828, 0.5083, 0.1014]], "relaxed_in": "r²SCAN", "before_relaxation": {"source": "a calculated one from the Alexandria database", "space_group": "P1", "cell": {"a": 4.832, "b": 5.219, "c": 6.721, "alpha": 99.13, "beta": 107.85, "gamma": 91.09}, "sites": [["K", "1a", 0, 0, 0], ["K", "1a", 0.2397, 0.4574, 0.531], ["Ge", "1a", 0.5465, 0.574, 0.0889], ["Ge", "1a", 0.7227, 0.9197, 0.4346], ["H", "1a", 0.3943, 0.9545, 0.4446], ["H", "1a", 0.5065, 0.3196, 0.1881], ["H", "1a", 0.7739, 0.7157, 0.6026], ["H", "1a", 0.8768, 0.5079, 0.0963]]}}, "values": {"formation_energy_eV_per_atom": -0.192, "energy_above_hull_meV_per_atom": 13, "cohesive_energy_eV_per_atom": 2.54, "band_gap_eV": 2.26, "gap_is_direct": false, "least_direct_gap_eV": 2.28, "density_g_per_cm3": 2.4, "volume_Å3_per_atom": 19.68, "magnetic_order": "none", "dimensions_of_bonding": 3, "is_polar": true, "nearest_neighbours_Å": {"Ge–H": 1.59, "K–H": 2.73}, "neighbours": {"K1": "5 H at 2.73 to 3.01 Å", "K2": "6 H at 2.74 to 2.96 Å", "Ge1 and Ge2": "2 H at 1.59 to 1.62 Å (91 to 92° apart) and 1 Ge at 2.57 Å", "H1, H3 and H4": "1 Ge at 1.60 to 1.62 Å and 3 K at 2.73 to 3.01 Å", "H2": "1 Ge at 1.59 Å and 2 K at 2.75 and 2.96 Å"}, "shortest_distances_of_other_pairs_Å": {"K–Ge": 3.31, "K–K": 3.76}, "lowest_mixture_of_other_formulas": [{"formula": "KGeH3", "space_group": "Pnma", "share_of_atoms": 0.625, "formation_energy_eV_per_atom": -0.185, "structure_is_by_analogy": true}, {"formula": "KGeH", "space_group": "P2_1/m", "share_of_atoms": 0.375, "formation_energy_eV_per_atom": -0.238, "structure_is_by_analogy": true}], "energy_above_that_mixture_meV_per_atom": 13}, "notes_on_the_results": {"notes": ["The relaxed crystal is itself among the listed phases, one from Alexandria.", "No moments survive from a start with parallel spins.", "The band gap is indirect, from a point near k = (0.03, 0.13, 0.33) to a point near k = (−0.06, 0.19, 0.33). At their nearest, the two edges' k-points lie 0.14 Å⁻¹ apart. The least direct gap lies at a point near k = (−0.02, 0.17, 0.34). Here k is in the reciprocal axes of the conventional cell."]}, "run_times": {"relaxation_and_ground_state": ["The learned potential PET-MAD, first guess at the structure, which DFT may not use (8 atoms): 15 s on 4 vCPUs (AMD EPYC).", "r²SCAN single point, 2 runs (8 atoms): 22 s (72 k-points, spin-polarised) and 24 s (280 k-points) on 4 vCPUs (Intel Xeon).", "r²SCAN relaxation (8 atoms, 72 k-points, 7 steps): 19 s on 4 vCPUs (Intel Xeon 6975P-C).", "r²SCAN single point with band energies, 3 runs (8 atoms, 72 k-points): from 9 s (bands at 30 k-points) to 44 s (bands at 215 k-points) on 4 vCPUs (Intel Xeon), summing to 67 s.", "Together these used 9.8 vCPU-minutes."]}}